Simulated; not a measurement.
{"formula": "IrZn8", "space_group": "I4/mmm", "property": "Mössbauer parameters", "of": {"nucleus": "193Ir"}, "method": {"name": "r²SCAN", "program": "dft", "known_error": "These runs use's own PAW data, which differ from the ground state's."}, "notes": ["Spin–orbit coupling is left out, which can move the gradients at and beside Ir. In our tests it moved some heavy elements' by next to nothing, and Bi's in Bi₂Se₃ by over half."], "structure": {"cell": {"a": 8.157, "c": 3.741}, "sites": [["Ir", "2a", 0, 0, 0], ["Zn", "8h", 0.3351, 0.3351, 0], ["Zn", "8i", 0.3322, 0, 0]], "relaxed_in": "r²SCAN", "starting_structure": "a calculated one from the Alexandria database"}, "values": {"sites": {"Ir": {"isomer_shift_mm_per_s": -0.9, "quadrupole_splitting_mm_per_s": 0.81, "Vzz_1e21_V_per_m2": 5.24, "asymmetry": 0, "Vzz_axis": "along c"}}}, "ground_state": {"method": "r²SCAN", "program": "dft", "energy_above_hull_meV_per_atom": 82, "magnetic_order": "none"}, "notes_on_the_results": {"notes": ["The parameters are for atoms at rest. Velocities are for the γ ray of 73 keV. The splitting has the sign of eQVzz, for the ground level's tabulated quadrupole moment Q of +751 mb (Stone, IAEA, INDC(NDS)-0833, 2021).", "By Löwdin's projections in the DFT code, Ir's d orbitals hold 8.68 electrons, and dxy + dx²−y² − (dxz + dyz)/2 − dz² is +0.02, with z along the axis of Vzz. These counts move charge from anions to cations, so they compare only between sites with like neighbours, and to about 0.03 electron. A positive imbalance makes Vzz more positive, but uneven p orbitals, which aren't counted, often outweigh it.", "The isomer shift is against Ir metal, from the density at the nucleus by a straight line that is fitted to the measured shifts of 7 sites. So few sites make the known error itself unsure, and five of them are complex ions, which we calculated in salts of our own choice."]}, "run_times": {"this_property": ["r²SCAN single point with electric field gradients (9 atoms, 3,000 k-points): 56 s on 4 vCPUs (Intel Xeon).", "r²SCAN single point with electric field gradients on a coarser k-mesh as a check (9 atoms, 1,536 k-points): 36 s on 4 vCPUs (Intel Xeon).", "r²SCAN single point (9 atoms, 648 k-points): 31 s on 4 vCPUs (Intel Xeon).", "Together these used 8.2 vCPU-minutes."]}}